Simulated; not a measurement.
{"formula": "Ti2SeS3", "space_group": "Pm", "property": "relaxed structure and formation energy", "method": {"name": "r²SCAN+rVV10", "program": "dft", "known_error": "On layered crystals in our tests, it missed measured formation enthalpies by 0.08 eV per atom and volumes by 1.9% on average. Its competing phases and elements may have used one too. Put on one zero, their energies agreed within 0.13 meV per atom in nine of ten, but about one magnetic run in fifty ended in another state."}, "notes": ["A learned potential took the relaxation's first steps, and DFT finished it. No distortion of lower symmetry was looked for, except any that an order of spins or orbitals brings, so the crystal may be unstable against one.", "The hull is built from a list of measured and predicted phases of these elements, in the same method. Most of those were relaxed by a learned potential and then loosely by DFT, which in a few left the potential's cell as it was.", "In our tests the cohesive energies of 22 transition metals missed by 0.4 eV per atom on average, and a compound carries its elements' errors in proportion.", "A label such as Ti1 counts that element's sites, in the structure's order.", "The formation energy is relative to ω-Ti (lower in r²SCAN+rVV10 than its usual form), trigonal Se and orthorhombic S₈."], "caution": "Some of these results are doubtful; see the notes after them.", "values": {"formation_energy_eV_per_atom": -1.463, "energy_above_hull_meV_per_atom": 2, "cohesive_energy_eV_per_atom": 5.09, "band_gap_eV": 0.0, "states_at_fermi_level_per_eV_per_atom": 0.05, "unenhanced_sommerfeld_coefficient_mJ_per_K2_per_mol_of_atoms": 0.13, "density_g_per_cm3": 3.74, "volume_Å3_per_atom": 20.04, "magnetic_order": "none", "dimensions_of_bonding": 2, "is_polar": true, "nearest_neighbours_Å": {"Ti–S": 2.41, "Ti–Se": 2.55}, "neighbours": {"Ti1": "5 S (1 at 2.41 and 4 at 2.42 Å) and 1 Se at 2.55 Å [TiS₅Se octahedron]", "Ti2": "4 S (3 at 2.41 and 1 at 2.43 Å) and 2 Se at 2.56 Å [TiS₄Se₂ octahedron, angles 85 to 92°]", "Se": "3 Ti (1 at 2.55 and 2 at 2.56 Å)", "S1": "3 Ti at 2.41 Å", "S2": "3 Ti (2 at 2.42 and 1 at 2.43 Å)", "S3": "3 Ti (1 at 2.41 and 2 at 2.42 Å)"}, "shortest_distances_of_other_pairs_Å": {"Ti–Ti": 3.41}, "lowest_mixture_of_other_formulas": [{"formula": "TiS2", "space_group": "P-3m1", "share_of_atoms": 0.5, "formation_energy_eV_per_atom": -1.515, "structure_is_from": "the Materials Project"}, {"formula": "TiSeS", "space_group": "P3m1", "share_of_atoms": 0.5, "formation_energy_eV_per_atom": -1.413, "structure_is_from": "the Materials Project"}], "energy_above_that_mixture_meV_per_atom": 2}, "structure": {"cell": {"a": 5.964, "b": 3.441, "c": 5.858, "beta": 89.93}, "sites": [["Ti", "1a", 0, 0, 0], ["Ti", "1b", 0.493, 0.5, 0.004], ["Se", "1a", 0.6635, 0, 0.7318], ["S", "1a", 0.3299, 0, 0.2382], ["S", "1b", 0.1631, 0.5, 0.7607], ["S", "1b", 0.8285, 0.5, 0.2339]], "relaxed_in": "r²SCAN+rVV10", "before_relaxation": {"source": "a calculated one from the Open Quantum Materials Database", "space_group": "Pm", "cell": {"a": 5.942, "b": 3.421, "c": 6.256, "beta": 90.04}, "sites": [["Ti", "1a", 0, 0, 0], ["Ti", "1b", 0.4928, 0.5, 0.0032], ["Se", "1a", 0.6631, 0, 0.7419], ["S", "1a", 0.331, 0, 0.2251], ["S", "1b", 0.1623, 0.5, 0.7728], ["S", "1b", 0.8277, 0.5, 0.2215]]}}, "notes_on_the_results": {"notes": ["The states at the Fermi level are averaged over about 0.1 eV. Its bands overlap so little that this average may be what gives it most of them, so they and the Sommerfeld coefficient are only rough.", "Through its 1 Se and 5 S, Ti1 shares edges with 6 Ti. Through its 2 Se and 4 S, Ti2 shares edges with 6 Ti.", "The strongest bonds, judged by their lengths, form layers, and the shortest contact between those is Se–S at 3.51 Å.", "Another structure of this formula, one from Alexandria in space group R-3m, lies 12 meV per atom above the crystal.", "No lower state came from starting with parallel spins.", "It has no gap, as the valence and conduction bands overlap, by at least 0.14 eV.", "Its bands, in r²SCAN+rVV10, touch or overlap only slightly, and that functional can close a real gap."]}, "run_times": {"relaxation_and_ground_state": ["The learned potential PET-MAD, first guess at the structure, which DFT may not use (6 atoms): 12 s on 4 vCPUs (Intel Xeon).", "r²SCAN+rVV10 single point, 4 runs (6 atoms): from 16 s (240 k-points, light settings) to 26 s (240 k-points, spin-polarised, light settings) on 4 vCPUs, summing to 82 s.", "r²SCAN+rVV10 relaxation, 2 runs (6 atoms): 13 s (288 k-points, 8 steps) and 19 s (700 k-points, 3 steps) on 16 vCPUs (AMD EPYC).", "r²SCAN+rVV10 single point with band energies, 2 runs (6 atoms, 400 k-points): 15 s (bands at 486 k-points) and 34 s (bands at 1,630 k-points) on 16 vCPUs (AMD EPYC).", "r²SCAN+rVV10 single point with band energies (6 atoms, 400 k-points, bands at 19 k-points): 19 s on 4 vCPUs (AMD EPYC).", "Together these used 29 vCPU-minutes."]}}